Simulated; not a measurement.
{"formula": "La6Sb3P2Se", "space_group": "C2/m", "property": "relaxed structure and formation energy", "method": {"name": "r²SCAN+rVV10", "program": "dft"}, "notes": ["A learned potential took the relaxation's first steps, and DFT finished it. No distortion of lower symmetry was looked for, except any that an order of spins or orbitals brings, so the crystal may be unstable against one.", "The values with spin–orbit coupling rest on a further run, with no atom moved. All the others leave it out.", "The hull is built from a list of measured and predicted phases of these elements, in the same method. Most of those were relaxed by a learned potential and then loosely by DFT, which in a few left the potential's cell as it was.", "The states at the Fermi level are averaged over about 0.1 eV.", "A label such as La1 counts that element's sites, in the structure's order.", "The formation energy is relative to double hcp La, rhombohedral Sb, black P (measured enthalpies usually start from red P or else from white P, which lies higher) and trigonal Se.", "Our list of phases has no other structure of this formula, so none was compared."], "values": {"formation_energy_eV_per_atom": -1.748, "energy_above_hull_meV_per_atom": 32, "cohesive_energy_eV_per_atom": 5.38, "band_gap_eV": 0.0, "states_at_fermi_level_per_eV_per_atom": 0.23, "unenhanced_sommerfeld_coefficient_mJ_per_K2_per_mol_of_atoms": 0.53, "density_g_per_cm3": 5.95, "volume_Å3_per_atom": 31.15, "magnetic_order": "none", "formation_energy_with_spin_orbit_eV_per_atom": -1.751, "band_gap_with_spin_orbit_eV": 0.0, "states_at_fermi_level_with_spin_orbit_per_eV_per_atom": 0.23, "dimensions_of_bonding": 3, "is_polar": false, "nearest_neighbours_Å": {"La–P": 3.03, "La–Se": 3.12, "La–Sb": 3.17}, "neighbours": {"La1": "2 P at 3.05 Å, 1 Se at 3.15 Å and 3 Sb (1 at 3.20 and 2 at 3.23 Å)", "La2": "3 P (1 at 3.06 and 2 at 3.07 Å) and 3 Sb at 3.24 Å", "La3": "1 P at 3.03 Å, 2 Se at 3.12 Å and 3 Sb (2 at 3.17 and 1 at 3.22 Å)", "Sb1": "6 La (4 at 3.17 and 2 at 3.24 Å) [octahedron, angles 86 to 94°]", "Sb2": "6 La at 3.20 to 3.24 Å [octahedron, angles 86 to 93°]", "P": "6 La at 3.03 to 3.07 Å [PLa₆ octahedron, angles 87 to 93°]", "Se": "6 La (4 at 3.12 and 2 at 3.15 Å) [SeLa₆ octahedron, angles 86 to 94°]"}, "lowest_mixture_of_other_formulas": [{"formula": "LaSb", "space_group": "Fm-3m", "share_of_atoms": 0.5, "formation_energy_eV_per_atom": -1.52, "structure_is_from": "the Materials Project"}, {"formula": "La3P2Se", "space_group": "P-3m1", "share_of_atoms": 0.5, "formation_energy_eV_per_atom": -2.04, "structure_is_from": "OQMD"}], "energy_above_that_mixture_meV_per_atom": 32}, "structure": {"cell": {"a": 19.401, "b": 4.443, "c": 8.914, "beta": 103.4}, "sites": [["La", "4i", 0.1666, 0, 0.5981], ["La", "4i", 0.1715, 0, 0.0725], ["La", "4i", 0.4938, 0, 0.2509], ["Sb", "2a", 0, 0, 0], ["Sb", "4i", 0.3358, 0, 0.6663], ["P", "4i", 0.3335, 0, 0.1675], ["Se", "2c", 0, 0, 0.5]], "relaxed_in": "r²SCAN+rVV10", "before_relaxation": {"source": "a calculated one from the Alexandria database", "space_group": "C2/m", "cell": {"a": 19.442, "b": 4.446, "c": 8.944, "beta": 103.52}, "sites": [["La", "4i", 0.1666, 0, 0.5987], ["La", "4i", 0.1717, 0, 0.0715], ["La", "4i", 0.4934, 0, 0.2512], ["Sb", "2a", 0, 0, 0], ["Sb", "4i", 0.3358, 0, 0.6667], ["P", "4i", 0.3333, 0, 0.1675], ["Se", "2c", 0, 0, 0.5]]}}, "notes_on_the_results": {"notes": ["Through its 2 P and 1 Se, La1 shares edges with 3 La, and corners with 9 La (La–P/Se–La 91 to 180°). Through its 3 P, La2 shares edges with 3 La, and corners with 9 La (La–P–La 91 to 178°). Through its 1 P and 2 Se, La3 shares edges with 3 La, and corners with 9 La (La–P/Se–La 91 to 180°). That count leaves out Sb.", "No lower state came from starting with parallel spins."], "on_the_method": {"known_error": "On compounds with a large volume per atom in our tests, it missed measured formation enthalpies by 0.06 eV per atom and volumes by 1.7% on average. Its competing phases and elements may have used any of our builds. Put on one zero, their energies agreed within 0.13 meV per atom in nine of ten, but about one magnetic run in fifty ended in another state."}}, "run_times": {"relaxation_and_ground_state": ["The learned potential PET-MAD, first guess at the structure, which DFT may not use (12 atoms): 12 s on 4 vCPUs (AMD EPYC).", "r²SCAN+rVV10 single point (12 atoms, 24 k-points, spin-polarised): 19 s on 4 vCPUs (AMD EPYC).", "r²SCAN+rVV10 single point, 4 runs (12 atoms): from 7 s (96 k-points, light settings) to 17 s (270 k-points) on 16 vCPUs (AMD EPYC), summing to 49 s.", "r²SCAN+rVV10 relaxation (12 atoms, 120 k-points, 5 steps): 19 s on 16 vCPUs (AMD EPYC).", "r²SCAN+rVV10 single point with band energies (12 atoms, 135 k-points, bands at 196 k-points): 24 s on 16 vCPUs (AMD EPYC).", "r²SCAN+rVV10 single point with density of states (12 atoms, 80 k-points, 640-point k-mesh for the density of states): 24 s on 16 vCPUs (AMD EPYC).", "r²SCAN+rVV10+SOC single point with density of states (12 atoms, 80 k-points, 640-point k-mesh for the density of states): 92 s on 16 vCPUs (AMD EPYC).", "Together these used 58 vCPU-minutes."]}}